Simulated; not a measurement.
{"material": "ZrO2 with Sr on 3.12% of the cation sites, compensating vacancies on 1.56% of the O sites and uncompensated vacancies on 1.56% of the O sites, stress-free", "wanted": "its permittivity, stiffness and piezoelectric constants", "series": ["ZrO2 with 1 Sr on cation sites, 1 anion vacancy and n uncompensated anion vacancies, in a cell of 32 formula units, stress-free: the number n changes", "Fluorite oxides with 1 Sr on cation sites, 1 anion vacancy and 1 uncompensated anion vacancy, in a cell of 32 formula units, stress-free: the host changes", "ZrO2 with 1 X on cation sites, 1 anion vacancy and 1 uncompensated anion vacancy, in a cell of 32 formula units, stress-free: the element X changes"], "method": "Plane-wave PAW DFT in our DFT code, at 0 K, in a neutral periodic cell of 32 formula units, Zr31SrO62, with a smooth cutoff centred at 570 eV (510 in HSE06). Structures were searched with the learned potential PET-MAD, and relaxed on the forces of r²SCAN+rVV10. The cations are in one fixed quasi-random arrangement. Vacancies and guest anions are on the lowest sites that a search of each stress-free phase found. The search for the tetragonal phase leans against forms in which Hf and Zr lose their eighth bond, so such a form can lie lower. The cell's edges are relaxed and its angles held, but for the monoclinic one. Values in r²SCAN, PBEsol, LDA and HSE06 are each relaxed again in that functional, on its own lattice. Gaps are between the last filled and the first empty level on four k-points that include Γ, after a search for lower electronic states. Optical permittivities and Born charges are by perturbation theory, on k-points that our DFT code refines. The ions' harmonic response, the stiffness and the Berry phases are by finite differences on the k-point (¼, ¼, ¼), and in HSE06 on those four points.", "definitions": "Permittivities are relative and at fixed strain, stiffnesses are at fixed field, and piezoelectric constants are the proper ones. All are those of one domain, with no part from moving walls, hopping defects or a change of phase. Axes 1, 2 and 3 are x, y and z, which lie along or near each cell's a, b and c. In the polar phase a is the long axis, and c points along the polarisation as counted from the fluorite structure. The tetragonal phase has a cell like the fluorite's, and its fourfold axis is that of its largest shift, which is usually a. d33f is along c, with the plane across it clamped. A mean is a third of the trace. The effective polar frequency is that at which one vibration with all the Born charges' strength would give the ions' part of the permittivity. The shifts are means along axis 3, for a field or a strain along it, and linearity is tested only there. Coordinations are Hoppe's effective ones.", "known_errors": ["Mean errors of r²SCAN+rVV10 against measurements at room temperature, with marks that were set beforehand: monoclinic and polar fluorites' static permittivity, 17% on 4 values (mark 25%); bulk yttria-stabilised zirconia's static permittivity, 21% on 4 values (mark 20%) and 44% on 1 change with doping, which misses; doped tetragonal and cubic films' static permittivity, 41% on 6 values (mark 25%), which misses; yttria-stabilised zirconia's optical permittivity, 9% on 1 value (mark 10%).", "For HfO2 and its alloys alone, the sizes were off by these amounts: static permittivity −31 to +145% (8 values).", "For ZrO2 and its alloys alone, the sizes were off by these amounts: static permittivity −11 to +27% (6 values); optical permittivity +9% (1 value).", "Laboratories differ by up to about half on these permittivities. Stiffnesses, piezoelectric constants, strained films and uncompensated vacancies weren't checked against measurements.", "Against denser k-meshes, in one or two doped cells, the semilocal permittivities, stiffnesses and e33 moved by 0.2% at most, and the shears' e by under 2%, but the one k-point splits tetragonal HfO2's two equal principal values by up to 6%.", "In 16 polar cells VASP, along our DFT code's patterns of shifts, differed on average by 2.9% in the ions' part of ε33, 3.7% in e33 and 0.6% in C33.", "In 3 doped hafnias, the standard deviation between two or three quasi-random arrangements was 0 to 2% in the monoclinic phase's mean static permittivity, 1 to 5% in the polar one's, 18 to 39% in the tetragonal one's and 7 to 43% in e33.", "In 5 doped zirconias, the standard deviation between two or three quasi-random arrangements was 0 to 1% in the monoclinic phase's mean static permittivity, 1 to 10% in the polar one's, 2 to 7% in the tetragonal one's and 3 to 32% in e33."], "phases": {"polar orthorhombic (Pca2₁)": {"mean_static_permittivity": {"r²SCAN+rVV10": 25.5, "r²SCAN": 26.3, "PBEsol": 27.0, "LDA": 25.3, "HSE06": 25.3}, "static_permittivity_11_22_33": {"r²SCAN+rVV10": [21.7, 26.5, 28.4], "r²SCAN": [22.2, 27.6, 29.1], "PBEsol": [23.0, 28.5, 29.4], "LDA": [21.6, 26.5, 27.8], "HSE06": [21.4, 26.4, 28.0]}, "mean_optical_permittivity": {"r²SCAN+rVV10": 5.18, "r²SCAN": 5.16, "PBEsol": 5.67, "LDA": 5.66, "HSE06": 4.79}, "e33_C_per_m2": {"r²SCAN+rVV10": -1.71, "r²SCAN": -1.48, "PBEsol": -1.59, "LDA": -1.86, "HSE06": -1.35}, "e31_C_per_m2": {"r²SCAN+rVV10": -1.29, "r²SCAN": -1.52, "PBEsol": -1.14, "LDA": -0.78, "HSE06": -1.58}, "e32_C_per_m2": {"r²SCAN+rVV10": -1.83, "r²SCAN": -1.78, "PBEsol": -1.69, "LDA": -1.65, "HSE06": -1.66}, "e15_C_per_m2": {"r²SCAN+rVV10": -0.18, "r²SCAN": -0.24, "PBEsol": -0.17, "LDA": -0.08, "HSE06": -0.26}, "e24_C_per_m2": {"r²SCAN+rVV10": 0.68, "r²SCAN": 0.69, "PBEsol": 0.74, "LDA": 0.76, "HSE06": 0.61}, "d33_pm_per_V": {"r²SCAN+rVV10": -3.3, "r²SCAN": -2.3, "PBEsol": -3.2, "LDA": -4.4, "HSE06": -1.9}, "d31_pm_per_V": {"r²SCAN+rVV10": -1.2, "r²SCAN": -2.5, "PBEsol": -0.9, "LDA": 0.9, "HSE06": -3.1}, "d32_pm_per_V": {"r²SCAN+rVV10": -3.6, "r²SCAN": -3.3, "PBEsol": -3.5, "LDA": -3.4, "HSE06": -2.8}, "d15_pm_per_V": {"r²SCAN+rVV10": -2.3, "r²SCAN": -3.1, "PBEsol": -2.2, "LDA": -0.9, "HSE06": -3.5}, "d24_pm_per_V": {"r²SCAN+rVV10": 8.3, "r²SCAN": 8.5, "PBEsol": 9.7, "LDA": 9.3, "HSE06": 7.3}, "d33f_pm_per_V": {"r²SCAN+rVV10": -4.88, "r²SCAN": -4.15, "PBEsol": -4.67, "LDA": -5.33, "HSE06": -3.62}, "C11_C22_C33_GPa": {"r²SCAN+rVV10": [354, 355, 349], "r²SCAN": [335, 356, 355], "PBEsol": [343, 345, 340], "LDA": [376, 361, 349], "HSE06": [333, 372, 371]}, "C23_C13_C12_GPa": {"r²SCAN+rVV10": [117, 110, 140], "r²SCAN": [118, 103, 130], "PBEsol": [117, 111, 139], "LDA": [124, 128, 157], "HSE06": [123, 100, 129]}, "C44_C55_C66_GPa": {"r²SCAN+rVV10": [82, 81, 110], "r²SCAN": [81, 75, 106], "PBEsol": [76, 76, 104], "LDA": [81, 84, 112], "HSE06": [84, 74, 106]}, "Hill_bulk_and_shear_moduli_GPa": {"r²SCAN+rVV10": [199, 99], "r²SCAN": [194, 97], "PBEsol": [196, 94], "LDA": [211, 99], "HSE06": [197, 99]}, "gap_eV": {"r²SCAN+rVV10": 1.69, "r²SCAN": 1.7, "PBEsol": 1.39, "LDA": 1.34, "HSE06": 2.35}, "lattice_constants_A": {"r²SCAN+rVV10": [5.277, 5.062, 5.1], "r²SCAN": [5.291, 5.075, 5.115], "PBEsol": [5.261, 5.052, 5.088], "LDA": [5.217, 5.017, 5.048], "HSE06": [5.273, 5.061, 5.101]}, "what_explains_them_in_r²SCAN+rVV10": {"volume_per_cation_site_A3": 34.06, "density_g_per_cm3": 5.954, "by_element": {"Sr": {"coordination": 6.3, "bond_A": 2.442, "bader_charge_e": 1.59, "mean_born_charge_e": 2.72, "shift_against_O_pm_per_MV_per_cm": 1.02, "shift_against_O_pm_per_percent_of_strain": -2.6}, "Zr": {"coordination": 6.5, "bond_A": 2.142, "bader_charge_e": 2.65, "mean_born_charge_e": 5.3, "shift_against_O_pm_per_MV_per_cm": 1.0, "shift_against_O_pm_per_percent_of_strain": -1.24}, "O": {"coordination": 3.4, "bond_A": 2.144, "bader_charge_e": -1.35, "mean_born_charge_e": -2.69}}, "anions'_mean_polar_shift_A": 0.282, "vacancies'_and_guest_anions'_sites": [{"what": "anion vacancy", "bonded_sites": ["Zr", "Zr", "Zr", "Zr"], "nearest_dopant_A": 5.6, "nearest_vacancy_A": 4.2}, {"what": "anion vacancy", "bonded_sites": ["Sr", "Zr", "Zr"], "nearest_dopant_A": 2.0, "nearest_vacancy_A": 4.2}], "effective_polar_frequency_per_cm": 300, "ions'_part_of_the_permittivity_33": {"linear": 23.2, "between fields of ±1 MV/cm": 23.3}, "with_the_ions_clamped": {"e33_C_per_m2": 0.6, "C33_GPa": 405}, "ions'_part_of_e33_C_per_m2": {"linear": -2.31, "between strains of ±0.5%": -2.31}}}, "tetragonal (P4₂/nmc)": {"mean_static_permittivity": {"r²SCAN+rVV10": 50.5, "r²SCAN": 58.6, "PBEsol": 57.2, "LDA": 41.6, "HSE06": 61.5}, "static_permittivity's_principal_values": {"r²SCAN+rVV10": [21.4, 62.6, 67.6], "r²SCAN": [21.4, 73.2, 81.1], "PBEsol": [22.8, 68.4, 80.3], "LDA": [22.9, 49.0, 52.8], "HSE06": [21.7, 71.2, 91.8]}, "mean_optical_permittivity": {"r²SCAN+rVV10": 5.22, "r²SCAN": 5.19, "PBEsol": 5.72, "LDA": 5.74, "HSE06": 4.83}, "Hill_bulk_and_shear_moduli_GPa": {"r²SCAN+rVV10": [188, 69]}, "gap_eV": {"r²SCAN+rVV10": 1.66, "r²SCAN": 1.66, "PBEsol": 1.34, "LDA": 1.28, "HSE06": 2.33}, "lattice_constants_A": {"r²SCAN+rVV10": [5.191, 5.1, 5.1], "r²SCAN": [5.214, 5.111, 5.111], "PBEsol": [5.17, 5.087, 5.087], "LDA": [5.107, 5.049, 5.049], "HSE06": [5.192, 5.093, 5.093]}, "share_of_Hf_and_Zr_with_eight_bonds_of_those_that_vacancies_allow": {"r²SCAN+rVV10": 0.99, "r²SCAN": 0.99, "PBEsol": 0.99, "LDA": 0.99, "HSE06": 0.99}, "what_explains_them_in_r²SCAN+rVV10": {"volume_per_cation_site_A3": 33.75, "density_g_per_cm3": 6.008, "by_element": {"Sr": {"coordination": 6.9, "bond_A": 2.45, "bader_charge_e": 1.59, "mean_born_charge_e": 2.6, "shift_against_O_pm_per_MV_per_cm": 2.36}, "Zr": {"coordination": 6.5, "bond_A": 2.151, "bader_charge_e": 2.65, "mean_born_charge_e": 5.37, "shift_against_O_pm_per_MV_per_cm": 2.46}, "O": {"coordination": 3.3, "bond_A": 2.154, "bader_charge_e": -1.35, "mean_born_charge_e": -2.73}}, "largest_shear_stress_that_the_held_shape_leaves_GPa": 0.8, "anions'_mean_tetragonal_shift_along_a_b_c_A": [0.25, 0.01, 0.01], "vacancies'_and_guest_anions'_sites": [{"what": "anion vacancy", "bonded_sites": ["Sr", "Zr", "Zr", "Zr"], "nearest_dopant_A": 2.1, "nearest_vacancy_A": 4.4}, {"what": "anion vacancy", "bonded_sites": ["Zr", "Zr", "Zr", "Zr"], "nearest_dopant_A": 4.0, "nearest_vacancy_A": 4.4}], "effective_polar_frequency_per_cm": 202, "ions'_part_of_the_permittivity_33": {"linear": 59.8, "between fields of ±1 MV/cm": 60.1}}}, "monoclinic (P2₁/c)": {"mean_static_permittivity": {"r²SCAN+rVV10": 20.0, "r²SCAN": 20.3, "PBEsol": 20.9, "LDA": 19.7, "HSE06": 19.5}, "static_permittivity's_principal_values": {"r²SCAN+rVV10": [16.3, 21.1, 22.5], "r²SCAN": [16.7, 21.4, 22.9], "PBEsol": [17.1, 21.9, 23.7], "LDA": [16.1, 20.7, 22.5], "HSE06": [16.5, 20.3, 21.7]}, "mean_optical_permittivity": {"r²SCAN+rVV10": 5.07, "r²SCAN": 5.02, "PBEsol": 5.56, "LDA": 5.6, "HSE06": 4.64}, "Hill_bulk_and_shear_moduli_GPa": {"r²SCAN+rVV10": [157, 87]}, "gap_eV": {"r²SCAN+rVV10": 1.16, "r²SCAN": 1.21, "PBEsol": 0.87, "LDA": 0.75, "HSE06": 1.86}, "lattice_constants_A": {"r²SCAN+rVV10": [5.287, 5.129, 5.244], "r²SCAN": [5.328, 5.157, 5.238], "PBEsol": [5.294, 5.131, 5.222], "LDA": [5.236, 5.086, 5.193], "HSE06": [5.323, 5.155, 5.21]}, "what_explains_them_in_r²SCAN+rVV10": {"angles_deg": [90.0, 90.0, 98.8], "volume_per_cation_site_A3": 35.13, "density_g_per_cm3": 5.772, "by_element": {"Sr": {"coordination": 5.2, "bond_A": 2.451, "bader_charge_e": 1.53, "mean_born_charge_e": 2.38, "shift_against_O_pm_per_MV_per_cm": 0.65}, "Zr": {"coordination": 6.5, "bond_A": 2.139, "bader_charge_e": 2.64, "mean_born_charge_e": 5.23, "shift_against_O_pm_per_MV_per_cm": 0.59}, "O": {"coordination": 3.4, "bond_A": 2.141, "bader_charge_e": -1.34, "mean_born_charge_e": -2.66}}, "largest_shear_stress_that_the_held_shape_leaves_GPa": 0.3, "vacancies'_and_guest_anions'_sites": [{"what": "anion vacancy", "bonded_sites": ["Sr", "Zr", "Zr", "Zr"], "nearest_dopant_A": 2.2, "nearest_vacancy_A": 3.0}, {"what": "anion vacancy", "bonded_sites": ["Sr", "Zr", "Zr"], "nearest_dopant_A": 2.1, "nearest_vacancy_A": 3.0}], "effective_polar_frequency_per_cm": 345, "ions'_part_of_the_permittivity_33": {"linear": 15.9, "between fields of ±1 MV/cm": 16.0}}}}, "changes": {"from": "ZrO2 with Sr on 3.12% of the cation sites and compensating vacancies on 1.56% of the O sites, stress-free", "the polar phase's mean static permittivity": {"r²SCAN+rVV10": 0.3, "r²SCAN": 0.3, "PBEsol": 0.5, "LDA": 0.5, "HSE06": 0.2, "methods_agree_on_the_sign": "too close to tell"}, "the polar phase's e33, in C/m²": {"r²SCAN+rVV10": -0.11, "r²SCAN": -0.08, "PBEsol": -0.1, "LDA": -0.12, "HSE06": -0.04, "methods_agree_on_the_sign": "yes"}, "the polar phase's d33 with its plane clamped, in pm/V": {"r²SCAN+rVV10": -0.4, "r²SCAN": -0.29, "PBEsol": -0.4, "LDA": -0.46, "HSE06": -0.17, "methods_agree_on_the_sign": "yes"}, "the tetragonal phase's mean static permittivity": {"r²SCAN+rVV10": -2.0, "r²SCAN": -7.5, "PBEsol": 0.7, "LDA": 0.6, "HSE06": -17.8, "methods_agree_on_the_sign": "no"}, "the monoclinic phase's mean static permittivity": {"r²SCAN+rVV10": 0.1, "r²SCAN": 0.0, "PBEsol": 0.2, "LDA": 0.2, "HSE06": 0.0, "methods_agree_on_the_sign": "too close to tell"}}, "r²SCAN+rVV10_structure_of_the_polar_phase": {"cell_A": [[10.554, 0.0, 0.0], [0.0, 10.124, 0.0], [0.0, 0.0, 10.2]], "fractional_positions": {"Sr": "0.0001 0.0129 0.0017", "Zr": "0.9822 0.9899 0.5008; 0.0133 0.7594 0.7538; 0.0133 0.7579 0.2491; 0.9849 0.4853 0.9980; 0.9822 0.4956 0.5030; 0.0137 0.2600 0.7428; 0.0111 0.2670 0.2671; 0.7657 0.9885 0.7491; 0.7652 0.9898 0.2492; 0.7384 0.7615 0.0025; 0.7341 0.7592 0.5004; 0.7640 0.4899 0.7507; 0.7646 0.4923 0.2481; 0.7295 0.2550 0.0001; 0.7298 0.2561 0.4988; 0.4822 0.9894 0.0032; 0.4824 0.9880 0.5006; 0.5163 0.7562 0.7517; 0.5153 0.7573 0.2510; 0.4883 0.4951 0.9992; 0.4828 0.4918 0.4995; 0.5155 0.2565 0.7478; 0.5141 0.2571 0.2502; 0.2622 0.9855 0.7538; 0.2636 0.9880 0.2538; 0.2346 0.7556 0.0003; 0.2316 0.7570 0.5006; 0.2634 0.4933 0.7484; 0.2634 0.4904 0.2453; 0.2568 0.2625 0.9805; 0.2353 0.2561 0.4984", "O": "0.8633 0.8515 0.8702; 0.8822 0.8532 0.6234; 0.8658 0.8567 0.3772; 0.8752 0.8433 0.1311; 0.9341 0.5843 0.8196; 0.8148 0.5906 0.5722; 0.9315 0.5886 0.3223; 0.8161 0.5835 0.0662; 0.8651 0.3502 0.8746; 0.8809 0.3563 0.6230; 0.8640 0.3559 0.3765; 0.8895 0.3501 0.1256; 0.9264 0.0933 0.7878; 0.8096 0.0843 0.5550; 0.9379 0.0874 0.3076; 0.8043 0.0965 0.0768; 0.6136 0.8938 0.8764; 0.6311 0.8915 0.6254; 0.6143 0.8921 0.3758; 0.6313 0.8955 0.1258; 0.6807 0.6557 0.8208; 0.5650 0.6586 0.5692; 0.6828 0.6579 0.3201; 0.5675 0.6615 0.0713; 0.6090 0.3904 0.8732; 0.6325 0.3930 0.6241; 0.6138 0.3934 0.3742; 0.6357 0.3920 0.1247; 0.6767 0.1546 0.8211; 0.5630 0.1569 0.5711; 0.6796 0.1593 0.3198; 0.5570 0.1596 0.0713; 0.3697 0.8551 0.8759; 0.3815 0.8558 0.6278; 0.3655 0.8528 0.3771; 0.3858 0.8559 0.1262; 0.4317 0.5859 0.8192; 0.3168 0.5902 0.5672; 0.4316 0.5866 0.3159; 0.3164 0.5864 0.0695; 0.3830 0.3554 0.6272; 0.3630 0.3548 0.3705; 0.3891 0.3555 0.1147; 0.4150 0.1076 0.8374; 0.3142 0.0907 0.5758; 0.4302 0.0898 0.3234; 0.2982 0.0868 0.0738; 0.1266 0.8823 0.8697; 0.1302 0.8958 0.6243; 0.1140 0.8915 0.3769; 0.1422 0.8767 0.1336; 0.1804 0.6541 0.8227; 0.0658 0.6593 0.5736; 0.1831 0.6543 0.3239; 0.0707 0.6437 0.0771; 0.1247 0.3905 0.8745; 0.1339 0.3923 0.6227; 0.1155 0.3987 0.3757; 0.1346 0.3565 0.1211; 0.1679 0.1501 0.8328; 0.0631 0.1645 0.5594; 0.1789 0.1577 0.3189"}}, "run_times": ["one phase's search with PET-MAD, and its r²SCAN+rVV10 relaxations in our DFT code, 3 runs (95 atoms): 446 to 555 s each on 4 vCPUs (AMD EPYC).", "one phase's search with PET-MAD, and its r²SCAN+rVV10 relaxations in our DFT code, 3 runs (95 atoms): 570 to 1,305 s each on 8 vCPUs (AMD EPYC, Intel Xeon).", "r²SCAN+rVV10 single points in our DFT code with a vacancy on each distinct site, and relaxations with steps from PET-MAD, 3 runs (94 atoms): 1,402 to 3,961 s each on 8 vCPUs (AMD EPYC, Intel Xeon).", "r²SCAN+rVV10 relaxations and responses to fields and strains, for 3 phases, in our DFT code (94 atoms): 3,986 s on 16 vCPUs (AMD EPYC).", "the phases relaxed again in r²SCAN, in our DFT code, with steps from PET-MAD (94 atoms): 530 s on 8 vCPUs (AMD EPYC).", "r²SCAN relaxations and responses to fields and strains, for 3 phases, in our DFT code (94 atoms): 99 s on one H100.", "the phases relaxed again in PBEsol, in our DFT code, with steps from PET-MAD (94 atoms): 385 s on 8 vCPUs (AMD EPYC).", "PBEsol relaxations and responses to fields and strains, for 3 phases, in our DFT code (94 atoms): 84 s on one H100.", "the phases relaxed again in LDA, in our DFT code, with steps from PET-MAD (94 atoms): 356 s on 8 vCPUs (AMD EPYC).", "LDA relaxations and responses to fields and strains, for 3 phases, in our DFT code (94 atoms): 73 s on one H100.", "HSE06 relaxations and responses to fields and strains, for 3 phases, in our DFT code (94 atoms): 413 s on one H100."]}